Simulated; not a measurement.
{"formula": "Y6GeTe2Se3", "space_group": "C2/m", "property": "orbital make-up of the electronic states", "method": {"name": "r²SCAN+rVV10, with Löwdin's projections of the states", "program": "our DFT code", "known_error": "In our tests on 61 crystals, our DFT code and VASP agreed within 0.05 eV on a centre and 1 point on a share nine times in ten, but another choice of orbitals often changes a share by 10 to 60% of itself, and typically moves a centre by 0.1 eV, or by 0.3 for an early metal's d and 0.7 for a metal's p."}, "notes": ["Our DFT code projects the states on free atoms' orbitals, made orthogonal by Löwdin's method, and our own script averages over energy, so counts and shares are approximate.", "A shell's centre is the mean energy of the middle 80% of its filled states, over all its element's atoms, and its marks are the means around their 10% and 90% points. Its count includes its share of the bonds, so a formally empty shell has one too.", "Energies are from the Fermi level, and states are counted down to −17 eV. A shell may have gaps between its marks, so its centre is a mean and needn't be a level. Weight in a distant band can pull a mark far out, and the centre too.", "Densities of states are of both spins, and are converged to about 5%, except beside narrow peaks and in dips. Those at the Fermi level are averaged over about 0.1 eV, so beside a steep edge they take in its tail.", "The rest of the states lies in shells that aren't named, such as most elements' outer s, or in no orbital, as between the atoms. Most metals' empty p shells aren't projected on, so their neighbours' counts and shares take in part of that weight.", "The d shell of Y is wide enough to take in part of the neighbours' states, so its weight in the filled states and at the Fermi level can be too high.", "These states are calculated without spin–orbit coupling, which would split Se 4p and Te 5p."], "values": {"filled_shells": {"Y 4d": {"electrons_per_atom": 2.1, "centre_eV": null, "lower_mark_eV": null, "upper_mark_eV": -0.3}, "Ge 4s": {"electrons_per_atom": 1.3, "centre_eV": -8.74, "lower_mark_eV": -8.8, "upper_mark_eV": -7.7}, "Ge 4p": {"electrons_per_atom": 3.2, "centre_eV": -2.25, "lower_mark_eV": -3.8, "upper_mark_eV": -1.8}, "Te 5s": {"electrons_per_atom": 1.6, "centre_eV": -12.76, "lower_mark_eV": -12.9, "upper_mark_eV": -12.3}, "Te 5p": {"electrons_per_atom": 4.5, "centre_eV": -4.34, "lower_mark_eV": -5.7, "upper_mark_eV": -3.3}, "Se 4p": {"electrons_per_atom": 4.6, "centre_eV": -5.08, "lower_mark_eV": -6.0, "upper_mark_eV": -3.9}}, "states_at_the_fermi_level_per_eV_per_atom": 0.38, "mean_states_per_eV_per_atom_in_ranges_from_the_fermi_level": {"−1.5 to 0 eV": 0.22, "−0.3 to 0 eV": 0.39, "0 to 0.3 eV": 0.4, "0 to 1.5 eV": 0.6}, "shares_at_the_fermi_level_percent": {"Y 4d": 84, "Se 4p": 4, "Te 5p": 3, "Ge 4p": 2, "the rest": 7}, "states_at_the_fermi_level_per_eV_per_atom_of_its_element": {"Y 4d": 0.65, "Ge 4s": 0.004, "Ge 4p": 0.085, "Te 5s": 0.003, "Te 5p": 0.074, "Se 4p": 0.055}}, "structure": {"cell": {"a": 7.275, "b": 12.574, "c": 7.18, "beta": 109.62}, "sites": [["Y", "4i", 0.2179, 0, 0.7358], ["Y", "8j", 0.2389, 0.1536, 0.2588], ["Ge", "2a", 0, 0, 0], ["Te", "4g", 0, 0.335, 0], ["Se", "2d", 0, 0.5, 0.5], ["Se", "4h", 0, 0.176, 0.5]], "relaxed_in": "r²SCAN+rVV10", "starting_structure": "a calculated one from the Alexandria database"}, "ground_state": {"method": "r²SCAN+rVV10", "program": "our DFT code", "energy_above_hull_meV_per_atom": 28, "magnetic_order": "none"}, "notes_on_the_results": {"notes": ["Part of Y 4d lies far down, among the s bands, which pull its lower mark down to −9.4 eV, and can pull its centre too, which comes out at −3.44 eV, so neither is given as a value.", "Within 1.5 eV of the Fermi level the density of states, per eV and atom and averaged over about 0.1 eV, is highest (1.00) at the upper end of that range. Within 1.5 eV of the Fermi level it is lowest (0.037) at the lower end of that range."]}, "run_times": {"this_property": ["Our DFT code, r²SCAN+rVV10 single point with density of states (12 atoms, 6×6×6 k-mesh, 1,210-point k-mesh for the density of states): 76 s on 16 vCPUs (AMD EPYC)."]}}